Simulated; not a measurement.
{"formula": "Hf2PtAu3", "space_group": "P4mm", "property": "orbital make-up of the electronic states", "method": {"name": "r²SCAN, with Löwdin's projections of the states", "program": "our DFT code", "known_error": "In our tests on 61 crystals, our DFT code and VASP agreed within 0.05 eV on a centre and 1 point on a share nine times in ten, but another choice of orbitals often changes a share by 10 to 60% of itself, and typically moves a centre by 0.1 eV, or by 0.3 for an early metal's d and 0.7 for a metal's p."}, "notes": ["Our DFT code projects the states on free atoms' orbitals, made orthogonal by Löwdin's method, and our own script averages over energy, so counts and shares are approximate.", "A shell's centre is the mean energy of the middle 80% of its filled states, over all its element's atoms, and its marks are the means around their 10% and 90% points. Its count includes its share of the bonds, so a formally empty shell has one too.", "Energies are from the Fermi level, and states are counted down to −12 eV, or −17 for Hf 5d. A shell may have gaps between its marks, so its centre is a mean and needn't be a level. Weight in a distant band can pull a mark far out, and the centre too.", "Densities of states are of both spins, and are converged to about 5%, except beside narrow peaks and in dips. Those at the Fermi level are averaged over about 0.1 eV, so beside a steep edge they take in its tail.", "The rest of the states lies in shells that aren't named, such as most elements' outer s, or in no orbital, as between the atoms. Most metals' empty p shells aren't projected on, so their neighbours' counts and shares take in part of that weight.", "These states are calculated without spin–orbit coupling, which would split Au 5d, Hf 5d and Pt 5d."], "structure": {"cell": {"a": 3.529, "c": 8.669}, "sites": [["Hf", "1a", 0, 0, 0], ["Hf", "1b", 0.5, 0.5, 0.4863], ["Pt", "1a", 0, 0, 0.3343], ["Au", "1a", 0, 0, 0.6626], ["Au", "1b", 0.5, 0.5, 0.1612], ["Au", "1b", 0.5, 0.5, 0.8295]], "relaxed_in": "r²SCAN", "starting_structure": "a calculated one from the Open Quantum Materials Database"}, "values": {"filled_shells": {"Hf 5d": {"electrons_per_atom": 3.1, "centre_eV": -3.42, "lower_mark_eV": -6.9, "upper_mark_eV": -0.6}, "Pt 5d": {"electrons_per_atom": 9.0, "centre_eV": -3.63, "lower_mark_eV": -6.0, "upper_mark_eV": -2.2}, "Au 5d": {"electrons_per_atom": 9.5, "centre_eV": -5.55, "lower_mark_eV": -7.0, "upper_mark_eV": -3.7}}, "states_at_the_fermi_level_per_eV_per_atom": 0.23, "mean_states_per_eV_per_atom_in_ranges_from_the_fermi_level": {"−1.5 to 0 eV": 0.33, "−0.3 to 0 eV": 0.3, "0 to 0.3 eV": 0.24, "0 to 1.5 eV": 0.51}, "shares_at_the_fermi_level_percent": {"Hf 5d": 62, "Au 5d": 7, "Pt 5d": 6, "the rest": 25}, "states_at_the_fermi_level_per_eV_per_atom_of_its_element": {"Hf 5d": 0.42, "Pt 5d": 0.079, "Au 5d": 0.032}}, "ground_state": {"method": "r²SCAN", "program": "our DFT code", "energy_above_hull_meV_per_atom": 0, "magnetic_order": "none"}, "notes_on_the_results": {"notes": ["Within 1.5 eV of the Fermi level the density of states, per eV and atom and averaged over about 0.1 eV, is highest (1.05) at +1.45 eV. Within 1.5 eV of the Fermi level it is lowest (0.23) at +0.10 eV."]}, "run_times": {"this_property": ["Our DFT code, r²SCAN single point with density of states (6 atoms, 400 k-points, 2,888-point k-mesh for the density of states): 98 s on 4 vCPUs (AMD EPYC)."]}}